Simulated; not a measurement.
{"property": "capture of carriers at a defect's level", "host": "tetragonal SrTiO₃", "formula": "SrTiO3", "space_group": "I4/mcm", "defect": "Pt on a site of Ti", "symbol": "Pt_Ti", "level": "(+1/0)", "series": ["Capture at the levels of Pt_Ti in tetragonal SrTiO₃", "Capture at the (+1/0) level of Pt_Ti in tetragonal SrTiO₃, alone and with a neighbouring defect", "Capture at the (+1/0) level of defects on a site of Ti in tetragonal SrTiO₃", "Capture at the (+1/0) level of Pt on a cation's site, in several hosts"], "method": "Every value is calculated by DFT, and not measured, in our plane-wave PAW DFT code. Each is under its method's name: the screened hybrid HSE06; DD-r²SCAN, which is r²SCAN with a share of 1/ε∞ = 0.177 of unscreened exact exchange; the middle-range hybrid HISS; or plain r²SCAN, whose gap is too narrow. The cell has 130 sites, on r²SCAN's lattice, with one mean-value k-point and smooth cutoffs centred on 510 eV (HSE06 and HISS) and 570 eV (DD-r²SCAN and r²SCAN). Each charge's start came from a search of many sites, shapes and spins in r²SCAN and HSE06. HSE06 relaxed those starts. To find two states that a downhill path joins, one charge's structure is then given the other charge and relaxed. Each method relaxed both states at those spins, and followed each along the line through the minima, with closed shells kept unpolarised. Lower electronic states were searched for at both minima's structures, and not at the other points. The points take a looser SCF tolerance than the default, which moved a test's energy by under 0.2 meV. Where the carrier leaves its orbital on the defect, the difference of the two curves is extended as a straight line. Levels have Kumagai and Oba's correction (Phys. Rev. B 89, 195205), and count from that method's own band edges. The ions beyond the cell are added, as a second vibration that a point charge displaces, to the relaxation energies, Huang–Rhys factors, light, barriers and cross-sections. Cross-sections follow Alkauskas, Yan and Van de Walle (Phys. Rev. B 90, 075202), on each method's anharmonic curves. All take HSE06's electron–phonon coupling with the bands within 26 meV of the edge, uncorrected for the cell's charge, and a point charge's Sommerfeld factor at HSE06's harmonic mean mass. That analysis is by our own code. There is no spin–orbit coupling, dispersion term, vibrational entropy or narrowing of the gap by vibrations.", "lab_check": {"result": "This kind missed most of the marks that were set before it was compared with measurements. Only its levels passed. The figures are HSE06's, mostly for Si, Ge and GaN, and no gate oxide or silicon nitride was checked.", "levels": "Passed in HSE06 and DD-r²SCAN, and missed in the other two. 55 of 57 were found, and missed by 0.13 eV on average (10% of the gap), and by up to 0.67. DD-r²SCAN's missed by 0.13, HISS's by 0.18 and r²SCAN's by 0.28. Differences within a host missed by 0.14 eV, which is 90% of their mean size, though those over 0.2 eV had the right sign in 93% of pairs. The only three in oxides (Ga₂O₃ and ZnO) were all about 0.4 eV too shallow (34 to 71% of their depth). HSE06's gaps of GaN and AlN are 8% too narrow, and the other hybrids' 5 to 16% too wide. Oxides' gaps may be further off.", "relaxation_energies": "Missed. 20 were too large by 0.17 eV on average (53% of the measured mean), as an offset and not a factor, and the other hybrids' were larger still. In GaN about 0.07 eV of that comes from how the measured ones are defined. Changes within a host were good to 28%, and those over 0.1 eV had the right sign in 96% of pairs. Ten phonon energies were 37% too low, largely as they leave out the ions beyond the cell.", "light": "Missed. All 16 energies were too low, by 0.45 eV on average (17%; DD-r²SCAN's missed by 12% and HISS's by 11%) and by up to 1.3 in ZnO, though changes over 0.2 eV within a host all had the right sign. Ten widths in GaN were within 11% on average, but their order was unreliable.", "cross_sections": "Missed badly. 30 of 44 got a value. The 16 that release under three times their relaxation energy were off by a median factor of 10, and by up to 10⁵. The other 14 were off by a median factor of about 6,000, and by up to 10¹⁰ or more, nearly all too low, as were all 7 at attractive centres.", "barriers": "Missed. The cross-sections' own had a value for only 11, which missed by 0.02 eV on average, or as much as their size. Of the 16 classical barriers on the curves, 8 were under 0.1 eV, and the rest were 0.12 to 2.3 eV. So a high barrier or a small cross-section here doesn't show that the real capture is slow."}, "known_error": "A random sample, of 69 levels of 25 defects, was repeated in HSE06 in a cell about twice as large, at one k-point. In gaps over 2 eV the levels moved by 0.3% of the gap on average, the relaxation energies by 1.5% of their mean and the barriers by 5% of theirs. In narrower gaps those were 1.3%, 7% and 27%, the last mostly in a few cases. Cross-sections typically moved under twofold, but at worst by over 10⁵ (in Ge). By the later, fuller set of those repeats, about one in nine distances between the minima, and one in seven Huang–Rhys factors, moved by 10% or more. Searching 26 crossings in all coordinates changed their barriers by about 20% of their mean, and lowered 5 by over 0.1 eV. In a small cell, VASP's HSE06 repeated 172 sums of the two relaxation energies to 0.3% of their mean in the wider gaps, and to 0.5% in the narrower. In one more it ended in another electronic state, and was 55% higher. A barrier that rests on an extended curve is rough. Searching 47 defects again, with three times the random moves, found a state that was over 0.1 eV lower at 5 of their 154 stable charges (3%), all in oxides.", "definitions": "Q is the mass-weighted distance along the straight line from the higher charge's minimum (x = 0) to the lower's (x = 1). A charge's relaxation energy is its energy at the other's structure above its own minimum. Its phonon energy is from the cell's curvature along Q about that minimum, and its Huang–Rhys factor counts the phonons in its relaxation. A barrier on the curves is the least classical energy at which the two states meet, with the carrier at its band's edge. Tunnelling or a crossing off the line can make a real activation energy far lower, and a repulsive centre's field adds to it. Marcus's is (released − λ)²/4λ, for the mean relaxation energy λ, where the two are within twofold. A capture is inverted if it releases more than the final charge's relaxation energy. Light's energies are vertical ones, between the level and that band's edge. They're given where they lie in the gap and both charges keep the carrier on the defect, and don't show that it glows. A width is at half height, for a Gaussian. It takes one vibration along the line for all those in the cell, and so is narrower than they would give wherever soft and stiff ones both take part. A cross-section is for direct capture by many phonons alone, into one final structure, and is the coefficient over √(3kT/m), with the density-of-states mass. It leaves out capture through excited or hydrogen-like states, other vibrations, Auger capture and light, so a real one can be far larger. The carrier is taken to be in its band, though many oxides trap holes by themselves. A host's atom between the sites, with an empty site beside it, has sometimes just swung aside by about 1 Å, with its bonds whole. A small v is a vacancy.", "notes_with_values_in_HSE06_unless_they_name_another_method": ["This host has a very soft polar vibration, so its values depend more than most on the cell and the lattice.", "Some of these results are doubtful; see the notes after them."], "band_gap_eV": {"HSE06": 3.35, "DD-r²SCAN": 3.75, "HISS": 4.06, "r²SCAN": 2.3}, "level_above_valence_band_eV": {"HSE06": 0.58, "DD-r²SCAN": 0.78, "HISS": 0.81, "r²SCAN": 0.2}, "distance_between_the_minima_u½Å": {"HSE06": 1.41, "DD-r²SCAN": 1.34, "HISS": 1.4, "r²SCAN": 1.43}, "longest_move_of_an_atom_Å": {"HSE06": 0.06, "DD-r²SCAN": 0.06, "HISS": 0.07, "r²SCAN": 0.06}, "part_of_each_relaxation_energy_from_ions_beyond_the_cell_eV": 0.31, "states": [{"charge": 1, "net_spin_μB": 1, "structure_in_HSE06": "One Pt lies on a 6-fold site of Ti, with 6 O at 1.92 to 1.99 Å.", "relaxation_is_a_rough_one_from_an_extended_curve_in": "r²SCAN", "relaxation_energy_eV": {"HSE06": 0.78, "DD-r²SCAN": 0.78, "HISS": 0.9, "r²SCAN": 0.64}, "phonon_energy_meV": {"HSE06": 45, "DD-r²SCAN": 47, "HISS": 50, "r²SCAN": 37}, "Huang_Rhys_factor": {"HSE06": 14.0, "DD-r²SCAN": 13.0, "HISS": 15.0, "r²SCAN": 12.0}}, {"charge": 0, "net_spin_μB": 0, "structure_in_HSE06": "One Pt lies on a 6-fold site of Ti, with 6 O at 1.98 to 1.99 Å.", "relaxation_energy_eV": {"HSE06": 0.83, "DD-r²SCAN": 0.83, "HISS": 0.92, "r²SCAN": 0.7}, "phonon_energy_meV": {"HSE06": 48, "DD-r²SCAN": 50, "HISS": 52, "r²SCAN": 41}, "Huang_Rhys_factor": {"HSE06": 14.0, "DD-r²SCAN": 14.0, "HISS": 15.0, "r²SCAN": 13.0}}], "electron_capture": {"reaction": "Pt_Ti(+1) + e⁻ → Pt_Ti(0)", "centre": "attractive", "energy_released_eV": {"HSE06": 2.77, "DD-r²SCAN": 2.97, "HISS": 3.25, "r²SCAN": 2.1}, "Marcus's_barrier_eV": {"HSE06": 1.2, "DD-r²SCAN": 1.46, "HISS": 1.5, "r²SCAN": 0.77}, "emitted_light_eV": {"HSE06": 1.94, "DD-r²SCAN": 2.14, "HISS": 2.32, "r²SCAN": 1.4}, "its_width_at_0_K_eV": {"HSE06": 0.54, "DD-r²SCAN": 0.55, "HISS": 0.57, "r²SCAN": 0.49}, "doubts_on_the_cross_section": "In HSE06 the capture releases over three times its relaxation energy, where one vibration gives far too little, and other routes usually take over. An attractive centre often captures much faster through its hydrogen-like states.", "direct_multiphonon_cross_section_at_300_K_cm²": {"HSE06": 1.7e-24, "DD-r²SCAN": "under 1e-24", "HISS": "under 1e-24", "r²SCAN": 1.4e-21}, "in_HSE06": {"coupling_eV_per_u½Å": 0.015, "coupling_taken_at": "Pt_Ti(+1)", "Sommerfeld_factor_at_300_K": 1.2, "coefficient_at_300_K_cm³_per_s": 1.9e-17, "cross_section_cm²": {"150 K": "under 1e-24", "450 K": 1.4e-23}, "its_activation_energy_near_300_K_eV": 0.1}}, "hole_capture": {"reaction": "Pt_Ti(0) + h⁺ → Pt_Ti(+1)", "centre": "neutral", "energy_released_eV": {"HSE06": 0.58, "DD-r²SCAN": 0.78, "HISS": 0.81, "r²SCAN": 0.2}, "barrier_rests_on_an_extended_curve_in": "HSE06, DD-r²SCAN and r²SCAN", "barrier_on_the_curves_eV": {"HSE06": 0.02, "DD-r²SCAN": 0.0, "HISS": 0.0, "r²SCAN": 0.08}, "Marcus's_barrier_eV": {"HSE06": 0.02, "DD-r²SCAN": 0.0, "HISS": 0.0, "r²SCAN": 0.08}, "absorbed_light_that_frees_the_carrier_eV": {"HSE06": 1.41, "DD-r²SCAN": 1.61, "HISS": 1.73, "r²SCAN": 0.9}, "direct_multiphonon_cross_section_at_300_K_cm²": {"HSE06": 5.6e-16, "DD-r²SCAN": 8.4e-16, "HISS": 8e-16, "r²SCAN": 7.2e-17}, "its_range_among_the_hybrids_in_decades": 0.2, "in_HSE06": {"coupling_eV_per_u½Å": 0.011, "coupling_taken_at": "Pt_Ti(+1)", "Sommerfeld_factor_at_300_K": 1.0, "coefficient_at_300_K_cm³_per_s": 3.7e-09, "cross_section_cm²": {"150 K": 8.4e-16, "450 K": 4.3e-16}, "its_activation_energy_near_300_K_eV": -0.02}}, "agreement_between_methods": {"the_level_lies": {"in the gap's lower half": "HSE06, DD-r²SCAN, HISS and r²SCAN"}, "the_lower_barrier_on_the_curves_is": {"the hole's": "HSE06, DD-r²SCAN, HISS and r²SCAN"}, "the_electron's_capture_is": {"inverted": "HSE06, DD-r²SCAN, HISS and r²SCAN"}, "the_hole's_capture_is": {"not inverted": "HSE06, DD-r²SCAN, HISS and r²SCAN"}, "range_of_λ_among_the_hybrids_as_percent_of_its_mean": 12}, "atoms_in_HSE06": {"orbital_that_takes_the_carrier": "By Löwdin's projections at x = 0.5 and one k-point, which can make like atoms differ, it has 38% on Pt1 (mostly d), 14% on O1 (mostly p), 12% on O2 (mostly p), 10% on O3 (mostly p) and 9% on O4 (mostly p), and 3% on the half of the atoms that is furthest from the defect.", "bonds_and_near_distances_that_change_most_Å_from_+1_to_0": ["Ti4–O1 2.093 → 1.978", "Ti3–O2 2.066 → 1.960", "O4–Ti2 2.021 → 1.917", "Ti1–O3 2.027 → 1.925", "Ti1–O7 1.880 → 1.948", "Ti2–O8 1.899 → 1.965"], "columns": "atom | place at x = 0, in Å from the defect's middle | move to x = 1, in Å | moments at x = 0 and 1, in μB | Bader charges likewise", "nearest_atoms": ["Pt1 | 0.00 0.00 0.00 | 0.00 0.00 0.00 | 0.45 0.00 | 1.91 1.71", "O1 | -0.01 0.11 -1.92 | 0.01 -0.01 -0.06 | 0.14 0.00 | -1.17 -1.24", "O2 | 1.28 -1.44 -0.06 | 0.05 -0.03 0.01 | 0.12 0.00 | -1.18 -1.24", "O3 | -1.30 1.44 0.09 | -0.04 0.03 -0.03 | 0.10 0.00 | -1.19 -1.24", "O4 | -0.01 -0.10 1.95 | 0.00 0.01 0.04 | 0.10 0.00 | -1.20 -1.24", "O5 | 1.47 1.32 0.09 | -0.01 0.01 0.00 | 0.00 0.00 | -1.22 -1.24", "O6 | -1.48 -1.32 -0.07 | 0.01 -0.01 0.00 | 0.00 0.00 | -1.22 -1.23", "Sr1 | -2.73 0.00 1.93 | 0.00 0.01 -0.01 | 0.00 0.00 | 1.64 1.64", "Sr2 | 0.05 2.78 1.93 | 0.00 -0.01 -0.01 | 0.00 0.00 | 1.64 1.64", "Sr3 | 0.04 -2.78 1.93 | 0.01 0.01 -0.02 | 0.00 0.00 | 1.65 1.64", "Sr4 | -2.73 0.00 -2.01 | 0.01 0.01 0.01 | 0.00 0.00 | 1.64 1.64", "Sr5 | 2.80 0.01 1.93 | 0.00 -0.01 -0.02 | 0.00 0.00 | 1.64 1.64", "Sr6 | 0.03 -2.77 -2.00 | 0.01 0.02 0.00 | 0.00 0.00 | 1.65 1.64", "Sr7 | 2.78 0.02 -1.99 | -0.01 -0.01 0.01 | 0.00 0.00 | 1.65 1.64", "Ti1 | -2.76 2.83 -0.07 | 0.04 -0.04 0.01 | 0.00 0.00 | 2.40 2.40", "Ti2 | 0.06 0.01 3.96 | 0.01 -0.01 -0.06 | 0.00 0.00 | 2.41 2.41", "Ti3 | 2.86 -2.78 -0.02 | -0.04 0.03 -0.03 | 0.00 0.00 | 2.40 2.40", "Ti4 | 0.06 0.01 -4.01 | 0.00 0.00 0.06 | 0.00 0.00 | 2.40 2.40", "O7 | -4.19 4.06 -0.04 | -0.01 0.02 0.01 | 0.00 0.00 | -1.33 -1.35", "O8 | -0.02 0.09 5.86 | 0.02 -0.01 0.01 | 0.00 0.00 | -1.33 -1.35"]}, "curves_in_HSE06": {"columns": "x | Q in u½Å | the cell's energy in eV above its own minimum, of Pt_Ti(+1) | of Pt_Ti(0). Brackets mark a point that the curve leaves out, as one charge's electrons are changing their state there or before it, and a dash one that wasn't obtained.", "points": ["-2.26 | -3.19 | 2.614 | 5.334", "-1.68 | -2.36 | 1.409 | 3.595", "-1.11 | -1.56 | 0.604 | 2.238", "-0.54 | -0.76 | 0.141 | 1.205", "0.00 | 0.00 | 0.000 | 0.520", "0.25 | 0.35 | 0.030 | 0.295", "0.50 | 0.70 | 0.120 | 0.133", "0.75 | 1.06 | 0.270 | 0.034", "1.51 | 2.13 | (0.796) | 0.148", "2.02 | 2.85 | – | 0.616", "2.52 | 3.54 | – | 1.421", "3.01 | 4.24 | – | 2.626"]}, "host_crystal": {"primitive_cell_Å": ["-5.5178 0.0000 0.0000", "0.0000 -5.5178 0.0000", "2.7589 2.7589 3.9129"], "supercell_matrix": [[-2, 1, 0], [-1, -1, 1], [2, 1, 3]], "nearest_image_Å": 12.3, "means_over_directions_in_r²SCAN": {"optical_permittivity": 5.65, "static_permittivity": 335.0, "mean_longitudinal_optical_phonon_meV": 91}, "masses_of_one_band_and_valley_in_HSE06": {"electron": {"density_of_states": 1.0, "harmonic_mean": 0.59}, "hole": {"density_of_states": 3.2, "harmonic_mean": 1.2}}}, "notes_on_the_results": {"notes_with_values_in_HSE06_unless_they_name_another_method": ["In HSE06 and DD-r²SCAN the carrier changes its orbital on the defect between the minima. The curves keep to one orbital, so barriers beyond that change are less sure.", "With no defect, this host traps two holes in HSE06 as an O–O bond, and this level is little deeper than that, if at all. ", "In the search for starts, HSE06's perfect cell of this host gained energy by distorting, and a defect's two charges may take unequal parts of that gain."]}, "run_times": ["HSE06 relaxation and search for lower electronic states in our DFT code, 3 runs (130 atoms): 27 to 45 s each on one H100.", "HSE06 in our DFT code: both charges' relaxations, the points of both curves, and the searches for lower electronic states (130 atoms): 199 s on one H100.", "HSE06 relaxation of the perfect supercell, and band edges in the primitive cell, in our DFT code (130 atoms): 22 s on one H100.", "HSE06 electron–phonon couplings with the band edges in our DFT code (130 atoms): 117 s on one H100.", "DD-r²SCAN in our DFT code: both charges' relaxations, the points of both curves, and the searches for lower electronic states (130 atoms): 258 s on one H100.", "DD-r²SCAN relaxation of the perfect supercell, and band edges in the primitive cell, in our DFT code (130 atoms): 21 s on one H100.", "HISS in our DFT code: both charges' relaxations, the points of both curves, and the searches for lower electronic states (130 atoms): 453 s on one H100.", "HISS relaxation of the perfect supercell, and band edges in the primitive cell, in our DFT code (130 atoms): 38 s on one H100.", "r²SCAN in our DFT code: both charges' relaxations, the points of both curves, and the searches for lower electronic states (130 atoms): 802 s on 32 vCPUs (AMD EPYC 9755).", "r²SCAN relaxation of the perfect supercell, and band edges in the primitive cell, in our DFT code (130 atoms): 24 s on 32 vCPUs (AMD EPYC 9755)."]}